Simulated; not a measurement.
{"series": "Mo(110) | one sheet of graphene | another conductor", "what_changes": "that conductor, and with it the match of the lattices", "about": "These values are gathered from the members' own records, and the series may have further members that aren't given here. A pair of members is compared in the methods that have both. The methods disagree on it if two put it in opposite orders, each by more than any stated margin, and it's otherwise too close to tell if one is within that margin. Signs are counted likewise. A percentage is null where the mean size is within the margin. Agreement between methods doesn't show that they're right.", "quantities": [{"quantity": "the specific resistance at 300 K, in fΩ m²", "methods_and_checks": ["Landauer transmission at zero bias between perfect leads, by plane-wave DFT, with every method on one structure. The value is 1/G − (1/G₁ + 1/G₂)/2, where G₁ and G₂ are the ballistic conductances of the two leads alone. This method missed its lab check. On sharp joins of 27 pairs of elemental metals, the main method differed from the resistances measured in cold, mostly sputtered multilayers by a factor of 1.8 on average, with 16 too high, and several off by over threefold. A magnet counted by a quarter of the sum of its two spins' resistances. Without the 4 pairs that mix most in those samples the mean factor was 1.6. Where two pairs' measurements differ by over 75%, it ordered them rightly 83% of the time. Through a layer of h-BN it was many orders of magnitude under the one measurement, whose transferred sheet may not have been in clean contact. We found no usable measurement for a conducting liner, a residue or a compound's join."], "members": [{"member": "Cu(111)", "note": "7:9:9 cells of Mo:C:Cu, with their closest rows (zigzag in the sheet) 6° and 0° apart and strains of up to 2.4%. Other forms, in r²SCAN: 3.85 (0.01 J/m² higher).", "r²SCAN": 3.67, "PBEsol": 3.23, "LAK": 4.11}, {"member": "C54 TiSi2(001)", "note": "7:28:21 cells of TiSi2:C:Mo, with their closest rows (zigzag in the sheet) 7° and 4° apart and strains of up to 2.9%. Other forms, in r²SCAN: 5.21 (0.03 J/m² higher).", "r²SCAN": 4.7, "PBEsol": 4.3, "LAK": 5.06}, {"member": "Mo(110)", "note": "6:8:6 cells of Mo:C:Mo, with their closest rows (zigzag in the sheet) 7° apart and strains of up to 2.3%. The graphene is buckled or distorted, with its atoms 0.4 Å from its crystal's sites on average, and up to 0.6 Å. Other forms, in r²SCAN: 1.83 (0.02 J/m² higher).", "r²SCAN": 2.93, "PBEsol": 2.67, "LAK": 3.12}, {"member": "NiAl(110)", "note": "19:26:12 cells of Mo:C:NiAl, with their closest rows (zigzag in the sheet) 5° and 8° apart and strains of up to 2.5%.", "r²SCAN": 11.9, "PBEsol": 10.2, "LAK": 13.4}, {"member": "Ru(0001)", "note": "17:24:18 cells of Mo:C:Ru, with their closest rows (zigzag in the sheet) 5° and 29° apart and strains of up to 2.6%. The graphene is buckled or distorted, with its atoms 0.4 Å from its crystal's sites on average, and up to 0.7 Å. Other forms, in r²SCAN: 2.74 (0.02 J/m² higher).", "r²SCAN": 2.92, "PBEsol": 2.7, "LAK": 3.14}, {"member": "W(110)", "note": "8:11:8 cells of Mo:C:W, with their closest rows (zigzag in the sheet) 11° apart and strains of up to 2.3%. The graphene is buckled or distorted, with its atoms 0.3 Å from its crystal's sites on average, and up to 0.5 Å. Other forms, in r²SCAN: 2.63 (0.02 J/m² higher).", "r²SCAN": 2.2, "PBEsol": 2.02, "LAK": 2.45, "PBEsol+SOC": 2.21}], "agreement": {"margin": 0.02, "all methods": {"on_each_member's_sign": {"agree": 6, "disagree": 0}, "on_each_pair's_order": {"agree": 14, "disagree": 0, "too_close_to_tell": 1}}, "PBEsol against r²SCAN": {"on_each_member's_sign": {"agree": 6, "disagree": 0}, "on_each_pair's_order": {"agree": 14, "disagree": 0, "too_close_to_tell": 1}, "mean_difference": -0.533, "mean_absolute_difference_as_percent_of_the_mean_size": 11.3, "mean_absolute_difference_in_changes_between_members_as_percent_of_their_mean_size": 15.4}, "LAK against r²SCAN": {"on_each_member's_sign": {"agree": 6, "disagree": 0}, "on_each_pair's_order": {"agree": 14, "disagree": 0, "too_close_to_tell": 1}, "mean_difference": 0.493, "mean_absolute_difference_as_percent_of_the_mean_size": 10.5, "mean_absolute_difference_in_changes_between_members_as_percent_of_their_mean_size": 13.4}}}, {"quantity": "the work of adhesion (the least, where several interfaces were parted), in J/m²", "methods_and_checks": ["Plane-wave DFT, at 0 K, with the other methods as single points. Works of adhesion missed our lab check, on 12 similar pairs, nearly all with Cu. Clean cells at 0 K differed from the measurements, most of which were made hot, by 99% of their size on average (10 too high)."], "members": [{"member": "Cu(111)", "note": "7:9:9 cells of Mo:C:Cu, with their closest rows (zigzag in the sheet) 6° and 0° apart and strains of up to 2.4%.", "r²SCAN+rVV10": 0.69, "rev-vdW-DF2": 0.51, "vdW-DF-cx": 0.63}, {"member": "C54 TiSi2(001)", "note": "7:28:21 cells of TiSi2:C:Mo, with their closest rows (zigzag in the sheet) 7° and 4° apart and strains of up to 2.9%.", "r²SCAN+rVV10": 0.67, "rev-vdW-DF2": 0.63, "vdW-DF-cx": 0.7}, {"member": "Mo(110)", "note": "6:8:6 cells of Mo:C:Mo, with their closest rows (zigzag in the sheet) 7° apart and strains of up to 2.3%. The graphene is buckled or distorted, with its atoms 0.4 Å from its crystal's sites on average, and up to 0.6 Å.", "r²SCAN+rVV10": 1.46, "rev-vdW-DF2": 1.32, "vdW-DF-cx": 1.5}, {"member": "NiAl(110)", "note": "19:26:12 cells of Mo:C:NiAl, with their closest rows (zigzag in the sheet) 5° and 8° apart and strains of up to 2.5%.", "r²SCAN+rVV10": 0.53, "rev-vdW-DF2": 0.46, "vdW-DF-cx": 0.51}, {"member": "Ru(0001)", "note": "17:24:18 cells of Mo:C:Ru, with their closest rows (zigzag in the sheet) 5° and 29° apart and strains of up to 2.6%. The graphene is buckled or distorted, with its atoms 0.4 Å from its crystal's sites on average, and up to 0.7 Å.", "r²SCAN+rVV10": 1.28, "rev-vdW-DF2": 1.1, "vdW-DF-cx": 1.33}, {"member": "W(110)", "note": "8:11:8 cells of Mo:C:W, with their closest rows (zigzag in the sheet) 11° apart and strains of up to 2.3%. The graphene is buckled or distorted, with its atoms 0.3 Å from its crystal's sites on average, and up to 0.5 Å.", "r²SCAN+rVV10": 1.18, "rev-vdW-DF2": 1.04, "vdW-DF-cx": 1.35}], "agreement": {"margin": 0.05, "all methods": {"on_each_member's_sign": {"agree": 6, "disagree": 0}, "on_each_pair's_order": {"agree": 12, "disagree": 0, "too_close_to_tell": 3}}, "rev-vdW-DF2 against r²SCAN+rVV10": {"on_each_member's_sign": {"agree": 6, "disagree": 0}, "on_each_pair's_order": {"agree": 13, "disagree": 0, "too_close_to_tell": 2}, "mean_difference": -0.125, "mean_absolute_difference_as_percent_of_the_mean_size": 12.9, "mean_absolute_difference_in_changes_between_members_as_percent_of_their_mean_size": 14.8}, "vdW-DF-cx against r²SCAN+rVV10": {"on_each_member's_sign": {"agree": 6, "disagree": 0}, "on_each_pair's_order": {"agree": 13, "disagree": 0, "too_close_to_tell": 2}, "mean_difference": 0.035, "mean_absolute_difference_as_percent_of_the_mean_size": 6.4, "mean_absolute_difference_in_changes_between_members_as_percent_of_their_mean_size": 19.7}}}]}